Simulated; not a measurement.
{"formula": "LaScNi2Ga2", "space_group": "P-3m1", "property": "electric field gradients and quadrupole couplings", "method": {"name": "r²SCAN", "program": "our DFT code", "known_error": "In our tests on 74 crystals, 83 quadrupole couplings of various elements lay typically 10% from the measured ones, and within 25% four times in five, though small ones can be far off."}, "notes": ["The gradients are for atoms at rest. Vzz is the tensor's principal value of largest size. A coupling is the size of eQVzz/h, for the isotope's tabulated quadrupole moment Q (Stone, IAEA, INDC(NDS)-0833, 2021).", "The gradient at Ni is less sure than the known error says. In our repeats of gradients over 0.3 × 10²¹ V/m² that passed our other checks, our DFT code's and VASP's sizes differed by over a quarter at 17 of 48 sites of Ni and 12 of 44 of Ir, against 4% of all others."], "caution": "Some of these results are doubtful; see the notes after them.", "structure": {"cell": {"a": 4.274, "c": 6.969}, "sites": [["La", "1a", 0, 0, 0], ["Sc", "1b", 0, 0, 0.5], ["Ni", "2d", "1/3", "2/3", 0.3138], ["Ga", "2d", "1/3", "2/3", 0.6953]], "relaxed_in": "r²SCAN", "starting_structure": "a calculated one from the Alexandria database"}, "values": {"sites": {"La": {"Vzz_1e21_V_per_m2": -9.45, "asymmetry": 0.0, "isotope": "139La", "quadrupole_coupling_size_MHz": 47.1, "highest_NQR_line_MHz": 10.1}, "Sc": {"Vzz_1e21_V_per_m2": 1.79, "asymmetry": 0.0, "isotope": "45Sc", "quadrupole_coupling_size_MHz": 9.53, "highest_NQR_line_MHz": 2.04}, "Ni": {"Vzz_1e21_V_per_m2": 5.1, "asymmetry": 0.0, "isotope": "61Ni", "quadrupole_coupling_size_MHz": 20.0, "highest_NQR_line_MHz": 10.0}, "Ga": {"Vzz_1e21_V_per_m2": 9.72, "asymmetry": 0.0, "Vzz_axis": "along c (towards a neighbouring Ni)", "isotope": "69Ga", "quadrupole_coupling_size_MHz": 40.2, "highest_NQR_line_MHz": 20.1}}}, "ground_state": {"method": "r²SCAN", "program": "our DFT code", "energy_above_hull_meV_per_atom": 32, "magnetic_order": "none"}, "notes_on_the_results": {"notes": ["By Löwdin's projections, Ga's p orbital along the axis of Vzz holds 0.77 electrons, and the two across it 0.95 each on average. These counts move charge from anions to cations, so they compare only between sites with like neighbours, and to about 0.03 electron. In our tests an imbalance of under 0.2 electron followed the gradient poorly.", "At La, Sc and Ni, a coarser mesh of k-points may change the gradient by up to a quarter, or by 0.04 × 10²¹ V/m² where it is small."]}, "run_times": {"this_property": ["Our DFT code, r²SCAN single point with electric field gradients (6 atoms, 4,356 k-points): 15 s on 16 vCPUs (AMD EPYC).", "Our DFT code, r²SCAN single point with electric field gradients (6 atoms, 2,025 k-points): 33 s on 4 vCPUs (AMD EPYC).", "Our DFT code, r²SCAN single point (6 atoms, 972 k-points): 22 s on 4 vCPUs (AMD EPYC).", "Together these used 7.7 vCPU-minutes."]}}